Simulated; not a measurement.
{"material": "amorphous Al₀.₇Sc₀.₃O₁.₂₉N₀.₁₄ on GaN", "family": "amorphous insulators on GaN and silicon carbide", "design": {"channel": "GaN", "host": "Al", "guest": "Sc", "share": 0.3, "nitrogen": 0.1}, "what": "one periodic stack of amorphous Al₀.₇Sc₀.₃O₁.₂₉N₀.₁₄ and GaN(0001), with two interfaces", "formula": "Al35Ga120Sc15H18N128O72", "method": "Quenched from the melt with the learned potential PET-MAD, and partly relaxed in r²SCAN with the channel's inner planes held. The barriers use this stack's line-up, HSE06 edges for the channel, and dielectric-dependent PBE0 edges for the vibrating glass. The channel is two mirrored halves, whose backs are capped with hydrogen and face each other across a gap.", "check_against_measurements": {"summary": "Barriers for holes were compared with 18 photoemission values from three groups, mostly of simple oxides on GaN. A change of insulator within one group's values was 0.63 eV off, against 1.03 eV for predicting no change, but among the metal oxides alone it was hardly better than predicting no change. Barriers for electrons failed the same check (1.6 eV off, no better than no change), and oxynitrides, the interface's own dipole and the other properties are unchecked.", "properties": {"barrier for holes": {"bar": "missed, with an error in a change of 0.63 eV, where 0.5 was allowed and predicting no change gives 1.03", "least_change_taken_as_resolved": "0.65 eV"}}, "failed": {"barrier for electrons": "an error in a change of 1.63 eV, against a bar of 0.50 and 1.60 for predicting no change"}}, "known_limit": "Against 12 measured cases on GaN and SiC, ten of this method's conduction edges were within about 0.8 eV, as often high as low. MgO's was about 3 eV too low, and that of an oxide of Al and Ti 1.5 eV too high. So a change in the barrier for electrons between insulators was no better than predicting none.", "caveats": ["By our own rule, a cell is partly crystallised if its cations' strongest Bragg peak is over half a perfect crystal's. Glassy ones have 0.15 to 0.4 of it, and some lie between.", "The hybrid's gaps of these glasses can miss those of real films by about 2 eV either way. Silica's is 9.9 eV against a measured 8.9 (Afanas'ev and Stesmans, 2000), and MgO's barriers on GaN are 2.3 eV for holes and 0.1 for electrons, against a measured 1.2 and 2.8 (Supardan and colleagues, 2019)."], "against_photoemission": "This very pair wasn't compared. In the check's Al₂O₃ on GaN, the insulator's conduction edge over the channel's valence edge is 0.13 eV above the median of 3 series of measurements (whose values span 0.8 eV), and the barrier for holes is within 0.1 eV of the median of 2 series of measurements (whose values span 0.8 eV). Nitrogen moves the valence edge, and this design may miss by another amount.", "quench_ps": 13.8, "partly_crystallised": false, "strongest_bragg_peak_of_the_cations": 0.327, "barriers_ev": {"electrons": 1.889, "holes": 0.926}, "r2scan_gap_at_one_k_point_ev": 2.006, "largest_force_left_ev_angstrom": 0.349, "structure_from_learned_potential": {"lattice_angstrom": [[9.567, 5.524, 0.0], [-9.567, 5.524, 0.0], [0.0, 0.0, 45.727]], "sites_fractional": [["Ga", 0.0084, 0.5006, 0.6139], ["Ga", 0.1707, 0.8348, 0.6141], ["Ga", 0.0078, 0.0029, 0.6136], ["Ga", 0.1714, 0.3325, 0.6112], ["Ga", 0.34, 0.6674, 0.6135], ["Ga", 0.3358, 0.1656, 0.6132], ["Ga", 0.505, 0.4973, 0.6104], ["Ga", 0.6735, 0.8317, 0.6121], ["Ga", 0.5013, 0.9996, 0.6134], ["Ga", 0.6691, 0.3285, 0.6145], ["Ga", 0.8423, 0.6682, 0.6124], ["Ga", 0.8355, 0.1654, 0.6126], ["N", 0.1732, 0.6694, 0.5998], ["N", 0.3357, 0.9998, 0.5995], ["N", 0.1727, 0.1677, 0.5985], ["N", 0.3388, 0.5014, 0.5986], ["N", 0.5062, 0.8341, 0.6002], ["N", 0.5028, 0.3281, 0.599], ["N", 0.674, 0.6671, 0.5984], ["N", 0.8383, 0.9989, 0.5994], ["N", 0.6674, 0.1628, 0.599], ["N", 0.8384, 0.4974, 0.6007], ["N", 0.0064, 0.8359, 0.5993], ["N", 0.0034, 0.3333, 0.5994], ["Ga", 0.1674, 0.6673, 0.557], ["Ga", 0.3334, 0.9999, 0.5568], ["Ga", 0.1675, 0.1665, 0.5562], ["Ga", 0.334, 0.5006, 0.5562], ["Ga", 0.5007, 0.8336, 0.5569], ["Ga", 0.5003, 0.3317, 0.5565], ["Ga", 0.668, 0.6672, 0.5561], ["Ga", 0.8342, 1.0, 0.5567], ["Ga", 0.6664, 0.1661, 0.5567], ["Ga", 0.8337, 0.4991, 0.5572], ["Ga", 0.0011, 0.8341, 0.5567], ["Ga", 0.0001, 0.3335, 0.5566], ["N", 0.0, 0.5, 0.5428], ["N", 0.1667, 0.8333, 0.5428], ["N", 0.0, 0.0, 0.5428], ["N", 0.1667, 0.3333, 0.5428], ["N", 0.3333, 0.6667, 0.5428], ["N", 0.3333, 0.1667, 0.5428], ["N", 0.5, 0.5, 0.5428], ["N", 0.6667, 0.8333, 0.5428], ["N", 0.5, 0.0, 0.5428], ["N", 0.6667, 0.3333, 0.5428], ["N", 0.8333, 0.6667, 0.5428], ["N", 0.8333, 0.1667, 0.5428], ["Ga", 0.0, 0.5, 0.5], ["Ga", 0.1667, 0.8333, 0.5], ["Ga", 0.0, 0.0, 0.5], ["Ga", 0.1667, 0.3333, 0.5], ["Ga", 0.3333, 0.6667, 0.5], ["Ga", 0.3333, 0.1667, 0.5], ["Ga", 0.5, 0.5, 0.5], ["Ga", 0.6667, 0.8333, 0.5], ["Ga", 0.5, 0.0, 0.5], ["Ga", 0.6667, 0.3333, 0.5], ["Ga", 0.8333, 0.6667, 0.5], ["Ga", 0.8333, 0.1667, 0.5], ["N", 0.1667, 0.6667, 0.486], ["N", 0.3333, 1.0, 0.486], ["N", 0.1667, 0.1667, 0.486], ["N", 0.3333, 0.5, 0.486], ["N", 0.5, 0.8333, 0.486], ["N", 0.5, 0.3333, 0.486], ["N", 0.6667, 0.6667, 0.486], ["N", 0.8333, 1.0, 0.486], ["N", 0.6667, 0.1667, 0.486], ["N", 0.8333, 0.5, 0.486], ["N", 0.0, 0.8333, 0.486], ["N", 1.0, 0.3333, 0.486], ["Ga", 0.1667, 0.6667, 0.4432], ["Ga", 0.3333, 1.0, 0.4432], ["Ga", 0.1667, 0.1667, 0.4432], ["Ga", 0.3333, 0.5, 0.4432], ["Ga", 0.5, 0.8333, 0.4432], ["Ga", 0.5, 0.3333, 0.4432], ["Ga", 0.6667, 0.6667, 0.4432], ["Ga", 0.8333, 1.0, 0.4432], ["Ga", 0.6667, 0.1667, 0.4432], ["Ga", 0.8333, 0.5, 0.4432], ["Ga", 0.0, 0.8333, 0.4432], ["Ga", 1.0, 0.3333, 0.4432], ["N", 0.0, 0.5, 0.4292], ["N", 0.1667, 0.8333, 0.4292], ["N", 0.0, 0.0, 0.4292], ["N", 0.1667, 0.3333, 0.4292], ["N", 0.3333, 0.6667, 0.4292], ["N", 0.3333, 0.1667, 0.4292], ["N", 0.5, 0.5, 0.4292], ["N", 0.6667, 0.8333, 0.4292], ["N", 0.5, 0.0, 0.4292], ["N", 0.6667, 0.3333, 0.4292], ["N", 0.8333, 0.6667, 0.4292], ["N", 0.8333, 0.1667, 0.4292], ["Ga", 0.0, 0.5, 0.3864], ["Ga", 0.1667, 0.8333, 0.3864], ["Ga", 0.0, 0.0, 0.3864], ["Ga", 0.1667, 0.3333, 0.3864], ["Ga", 0.3333, 0.6667, 0.3864], ["Ga", 0.3333, 0.1667, 0.3864], ["Ga", 0.5, 0.5, 0.3864], ["Ga", 0.6667, 0.8333, 0.3864], ["Ga", 0.5, 0.0, 0.3864], ["Ga", 0.6667, 0.3333, 0.3864], ["Ga", 0.8333, 0.6667, 0.3864], ["Ga", 0.8333, 0.1667, 0.3864], ["N", 0.1667, 0.6667, 0.3724], ["N", 0.3333, 1.0, 0.3724], ["N", 0.1667, 0.1667, 0.3724], ["N", 0.3333, 0.5, 0.3724], ["N", 0.5, 0.8333, 0.3724], ["N", 0.5, 0.3333, 0.3724], ["N", 0.6667, 0.6667, 0.3724], ["N", 0.8333, 1.0, 0.3724], ["N", 0.6667, 0.1667, 0.3724], ["N", 0.8333, 0.5, 0.3724], ["N", 0.0, 0.8333, 0.3724], ["N", 1.0, 0.3333, 0.3724], ["H", 0.3333, 1.0, 0.3501], ["H", 0.1667, 0.1667, 0.3501], ["H", 0.3333, 0.5, 0.3501], ["H", 0.5, 0.8333, 0.3501], ["H", 0.6667, 0.6667, 0.3501], ["H", 0.6667, 0.1667, 0.3501], ["H", 0.8333, 0.5, 0.3501], ["H", 0.0, 0.8333, 0.3501], ["H", 1.0, 0.3333, 0.3501], ["Ga", 0.997, 0.4982, 0.0002], ["Ga", 0.1674, 0.8371, 0.0014], ["Ga", 0.0008, 0.9989, 0.0007], ["Ga", 0.1695, 0.3324, 0.9989], ["Ga", 0.3328, 0.6652, 0.0], ["Ga", 0.3324, 0.1674, 0.0002], ["Ga", 0.497, 0.4949, 0.0], ["Ga", 0.66, 0.8299, 0.9997], ["Ga", 0.4984, 0.9995, 0.0006], ["Ga", 0.6652, 0.3325, 0.0013], ["Ga", 0.8307, 0.668, 0.9984], ["Ga", 0.8338, 0.162, 0.9992], ["N", 0.1653, 0.6666, 0.0138], ["N", 0.3329, 0.002, 0.0149], ["N", 0.1657, 0.1648, 0.0146], ["N", 0.334, 0.5004, 0.014], ["N", 0.4978, 0.8323, 0.0148], ["N", 0.4988, 0.3312, 0.0148], ["N", 0.6644, 0.6652, 0.0135], ["N", 0.8302, 0.9948, 0.0135], ["N", 0.67, 0.1671, 0.014], ["N", 0.831, 0.5018, 0.0136], ["N", 0.9969, 0.8303, 0.0139], ["N", 0.9996, 0.3313, 0.0128], ["Ga", 0.1669, 0.6668, 0.0566], ["Ga", 0.3336, 0.0007, 0.0571], ["Ga", 0.167, 0.1667, 0.0568], ["Ga", 0.3336, 0.5001, 0.0565], ["Ga", 0.4998, 0.8331, 0.0569], ["Ga", 0.4996, 0.333, 0.0571], ["Ga", 0.6666, 0.6666, 0.0563], ["Ga", 0.8326, 0.9992, 0.0565], ["Ga", 0.6674, 0.1666, 0.0567], ["Ga", 0.8332, 0.5008, 0.0565], ["Ga", 0.9992, 0.8326, 0.0567], ["Ga", 0.0002, 0.3328, 0.0561], ["N", 0.0, 0.5, 0.0708], ["N", 0.1667, 0.8333, 0.0708], ["N", 0.0, 0.0, 0.0708], ["N", 0.1667, 0.3333, 0.0708], ["N", 0.3333, 0.6667, 0.0708], ["N", 0.3333, 0.1667, 0.0708], ["N", 0.5, 0.5, 0.0708], ["N", 0.6667, 0.8333, 0.0708], ["N", 0.5, 0.0, 0.0708], ["N", 0.6667, 0.3333, 0.0708], ["N", 0.8333, 0.6667, 0.0708], ["N", 0.8333, 0.1667, 0.0708], ["Ga", 0.0, 0.5, 0.1136], ["Ga", 0.1667, 0.8333, 0.1136], ["Ga", 0.0, 0.0, 0.1136], ["Ga", 0.1667, 0.3333, 0.1136], ["Ga", 0.3333, 0.6667, 0.1136], ["Ga", 0.3333, 0.1667, 0.1136], ["Ga", 0.5, 0.5, 0.1136], ["Ga", 0.6667, 0.8333, 0.1136], ["Ga", 0.5, 0.0, 0.1136], ["Ga", 0.6667, 0.3333, 0.1136], ["Ga", 0.8333, 0.6667, 0.1136], ["Ga", 0.8333, 0.1667, 0.1136], ["N", 0.1667, 0.6667, 0.1276], ["N", 0.3333, 1.0, 0.1276], ["N", 0.1667, 0.1667, 0.1276], ["N", 0.3333, 0.5, 0.1276], ["N", 0.5, 0.8333, 0.1276], ["N", 0.5, 0.3333, 0.1276], ["N", 0.6667, 0.6667, 0.1276], ["N", 0.8333, 1.0, 0.1276], ["N", 0.6667, 0.1667, 0.1276], ["N", 0.8333, 0.5, 0.1276], ["N", 0.0, 0.8333, 0.1276], ["N", 1.0, 0.3333, 0.1276], ["Ga", 0.1667, 0.6667, 0.1704], ["Ga", 0.3333, 1.0, 0.1704], ["Ga", 0.1667, 0.1667, 0.1704], ["Ga", 0.3333, 0.5, 0.1704], ["Ga", 0.5, 0.8333, 0.1704], ["Ga", 0.5, 0.3333, 0.1704], ["Ga", 0.6667, 0.6667, 0.1704], ["Ga", 0.8333, 1.0, 0.1704], ["Ga", 0.6667, 0.1667, 0.1704], ["Ga", 0.8333, 0.5, 0.1704], ["Ga", 0.0, 0.8333, 0.1704], ["Ga", 1.0, 0.3333, 0.1704], ["N", 0.0, 0.5, 0.1844], ["N", 0.1667, 0.8333, 0.1844], ["N", 0.0, 0.0, 0.1844], ["N", 0.1667, 0.3333, 0.1844], ["N", 0.3333, 0.6667, 0.1844], ["N", 0.3333, 0.1667, 0.1844], ["N", 0.5, 0.5, 0.1844], ["N", 0.6667, 0.8333, 0.1844], ["N", 0.5, 0.0, 0.1844], ["N", 0.6667, 0.3333, 0.1844], ["N", 0.8333, 0.6667, 0.1844], ["N", 0.8333, 0.1667, 0.1844], ["Ga", 0.0, 0.5, 0.2272], ["Ga", 0.1667, 0.8333, 0.2272], ["Ga", 0.0, 0.0, 0.2272], ["Ga", 0.1667, 0.3333, 0.2272], ["Ga", 0.3333, 0.6667, 0.2272], ["Ga", 0.3333, 0.1667, 0.2272], ["Ga", 0.5, 0.5, 0.2272], ["Ga", 0.6667, 0.8333, 0.2272], ["Ga", 0.5, 0.0, 0.2272], ["Ga", 0.6667, 0.3333, 0.2272], ["Ga", 0.8333, 0.6667, 0.2272], ["Ga", 0.8333, 0.1667, 0.2272], ["N", 0.1667, 0.6667, 0.2412], ["N", 0.3333, 1.0, 0.2412], ["N", 0.1667, 0.1667, 0.2412], ["N", 0.3333, 0.5, 0.2412], ["N", 0.5, 0.8333, 0.2412], ["N", 0.5, 0.3333, 0.2412], ["N", 0.6667, 0.6667, 0.2412], ["N", 0.8333, 1.0, 0.2412], ["N", 0.6667, 0.1667, 0.2412], ["N", 0.8333, 0.5, 0.2412], ["N", 0.0, 0.8333, 0.2412], ["N", 1.0, 0.3333, 0.2412], ["H", 0.3333, 1.0, 0.2635], ["H", 0.1667, 0.1667, 0.2635], ["H", 0.3333, 0.5, 0.2635], ["H", 0.5, 0.8333, 0.2635], ["H", 0.6667, 0.6667, 0.2635], ["H", 0.6667, 0.1667, 0.2635], ["H", 0.8333, 0.5, 0.2635], ["H", 0.0, 0.8333, 0.2635], ["H", 1.0, 0.3333, 0.2635], ["O", 0.023, 0.9551, 0.7782], ["O", 0.0706, 0.1918, 0.9143], ["O", 0.5603, 0.8934, 0.9066], ["Al", 0.0898, 0.5068, 0.784], ["Sc", 0.1559, 0.6833, 0.9406], ["Al", 0.7706, 0.2918, 0.7969], ["Al", 0.0387, 0.284, 0.8302], ["O", 0.1721, 0.8611, 0.9602], ["O", 0.4648, 0.2828, 0.7466], ["Sc", 0.3439, 0.3678, 0.7444], ["Sc", 0.6476, 0.6778, 0.8298], ["Al", 0.9862, 0.0906, 0.8827], ["N", 0.5496, 0.4869, 0.8523], ["Al", 0.1798, 0.5876, 0.7303], ["O", 0.037, 0.1595, 0.6976], ["O", 0.1713, 0.8478, 0.6552], ["O", 0.1915, 0.6369, 0.8113], ["Al", 0.3291, 0.8646, 0.729], ["Al", 0.6819, 0.8418, 0.8943], ["N", 0.1504, 0.7323, 0.7158], ["O", 0.2234, 0.4075, 0.8355], ["O", 0.3782, 0.9894, 0.8706], ["O", 0.3485, 0.6548, 0.6545], ["N", 0.9085, 0.1857, 0.8597], ["N", 0.3895, 0.2082, 0.8475], ["Al", 0.3733, 0.3644, 0.8321], ["O", 0.8148, 0.6816, 0.9565], ["O", 0.991, 0.5206, 0.9605], ["O", 0.6626, 0.3275, 0.96], ["O", 0.7333, 0.8454, 0.7131], ["O", 0.8736, 0.105, 0.7497], ["O", 0.3216, 0.8412, 0.9197], ["Al", 0.0087, 0.1005, 0.7697], ["O", 0.6561, 0.2961, 0.6538], ["Al", 0.588, 0.3365, 0.8461], ["Al", 0.7227, 0.2067, 0.6782], ["O", 0.2133, 0.0249, 0.9138], ["O", 0.6753, 0.8524, 0.8553], ["Sc", 0.6796, 0.9706, 0.736], ["Sc", 0.0202, 0.2866, 0.7256], ["N", 0.0039, 0.4859, 0.7485], ["O", 0.4349, 0.7919, 0.7167], ["Al", 0.4769, 0.835, 0.9437], ["Al", 0.3031, 0.6055, 0.8356], ["O", 0.6667, 0.0293, 0.6936], ["Al", 0.1965, 0.4994, 0.6671], ["N", 0.8618, 0.9442, 0.9075], ["O", 0.8214, 0.129, 0.9581], ["O", 0.6152, 0.7908, 0.959], ["Al", 0.2335, 0.2495, 0.933], ["Sc", 0.8386, 0.5012, 0.9314], ["Al", 0.3406, 0.0072, 0.9402], ["O", 0.8507, 0.7108, 0.7462], ["O", 0.4078, 0.3801, 0.7939], ["O", 0.1853, 0.4725, 0.7044], ["O", 0.0545, 0.5248, 0.6542], ["Sc", 0.5125, 0.837, 0.677], ["N", 0.4933, 0.9963, 0.96], ["O", 0.399, 0.9513, 0.8105], ["O", 0.0738, 0.0576, 0.8555], ["Al", 0.1842, 0.2036, 0.6738], ["Sc", 0.8595, 0.0213, 0.6779], ["O", 0.248, 0.5316, 0.7616], ["O", 0.8676, 0.2925, 0.7032], ["Al", 0.5124, 0.3268, 0.9383], ["O", 0.0012, 0.9998, 0.9603], ["O", 0.6997, 0.1107, 0.8054], ["O", 0.0317, 0.7171, 0.7804], ["Al", 0.2094, 0.8056, 0.7974], ["O", 0.8186, 0.1527, 0.6522], ["Al", 0.5066, 0.1647, 0.7315], ["O", 0.8522, 0.6821, 0.6533], ["Sc", 0.7903, 0.011, 0.8284], ["Al", 0.8238, 0.2711, 0.878], ["Al", 0.8931, 0.7665, 0.7843], ["O", 0.549, 0.5011, 0.6489], ["O", 0.3294, 0.6827, 0.9597], ["O", 0.7262, 0.6184, 0.7963], ["O", 0.3202, 0.1491, 0.6554], ["O", 0.3077, 0.8054, 0.7655], ["O", 0.5248, 0.4859, 0.96], ["Al", 0.6956, 0.6819, 0.7286], ["Al", 0.3992, 0.8549, 0.8857], ["O", 0.3496, 0.1783, 0.9592], ["Sc", 0.445, 0.6759, 0.7726], ["O", 0.6759, 0.8105, 0.6543], ["O", 0.6016, 0.6627, 0.907], ["O", 0.6016, 0.8744, 0.7761], ["O", 0.5372, 0.0478, 0.7512], ["Al", 0.9254, 0.0761, 0.9384], ["O", 0.368, 0.0225, 0.7082], ["O", 0.492, 0.1583, 0.9169], ["O", 0.1677, 0.9193, 0.8207], ["O", 0.6336, 0.2715, 0.706], ["O", 0.9994, 0.1348, 0.808], ["O", 0.644, 0.3322, 0.8103], ["O", 0.19, 0.3467, 0.6517], ["O", 0.1471, 0.2466, 0.7536], ["Al", 0.6875, 0.6561, 0.6646], ["O", 0.7168, 0.313, 0.8608], ["O", 0.0, 0.6823, 0.9156], ["O", 0.5368, 0.5843, 0.7497], ["O", 0.336, 0.7007, 0.8666], ["O", 0.8781, 0.5526, 0.709], ["O", 0.4592, 0.9698, 0.6539], ["O", 0.0266, 0.043, 0.6527], ["Al", 0.645, 0.6527, 0.945], ["Sc", 0.5292, 0.3649, 0.6823], ["Al", 0.3377, 0.0273, 0.8365], ["Al", 0.9873, 0.6571, 0.7414], ["Al", 0.5326, 0.4856, 0.8928], ["Sc", 0.5978, 0.4261, 0.779], ["O", 0.4579, 0.6498, 0.8153], ["Al", 0.3605, 0.1473, 0.8897], ["Sc", 0.0159, 0.6639, 0.6777], ["O", 0.9618, 0.3646, 0.8064], ["O", 0.8272, 0.3136, 0.914], ["Sc", 0.6634, 0.1634, 0.9395], ["O", 0.8575, 0.8531, 0.8186], ["O", 0.7342, 0.3384, 0.7614], ["O", 0.6434, 0.5697, 0.6983], ["O", 0.3349, 0.3077, 0.6984], ["Al", 0.8233, 0.3908, 0.7272], ["Al", 0.5379, 0.9881, 0.7874], ["N", 0.3825, 0.3218, 0.9078], ["Al", 0.3236, 0.9957, 0.6696], ["Al", 0.043, 0.9816, 0.8209], ["O", 0.656, 0.4619, 0.9139], ["O", 0.1929, 0.3287, 0.9606], ["Sc", 0.0151, 0.8672, 0.9289]]}, "structure_after_r2scan": {"lattice_angstrom": [[9.567, 5.524, 0.0], [-9.567, 5.524, 0.0], [0.0, 0.0, 45.727]], "sites_fractional": [["Ga", 0.0063, 0.5002, 0.6145], ["Ga", 0.1684, 0.834, 0.6145], ["Ga", 0.0058, 0.0028, 0.6145], ["Ga", 0.1692, 0.3322, 0.6117], ["Ga", 0.3374, 0.6662, 0.6142], ["Ga", 0.335, 0.1656, 0.6129], ["Ga", 0.5021, 0.4966, 0.6094], ["Ga", 0.6713, 0.8314, 0.6126], ["Ga", 0.4991, 0.9987, 0.6138], ["Ga", 0.6669, 0.3276, 0.6141], ["Ga", 0.8398, 0.6679, 0.6124], ["Ga", 0.8329, 0.1646, 0.613], ["N", 0.1712, 0.6687, 0.6001], ["N", 0.3337, 0.9986, 0.5994], ["N", 0.1708, 0.1675, 0.5989], ["N", 0.3354, 0.5006, 0.5986], ["N", 0.5036, 0.8329, 0.6005], ["N", 0.5018, 0.328, 0.5985], ["N", 0.6722, 0.6671, 0.5982], ["N", 0.8369, 0.9987, 0.5997], ["N", 0.6654, 0.1619, 0.5989], ["N", 0.837, 0.4973, 0.6008], ["N", 0.0046, 0.8361, 0.5996], ["N", 0.0012, 0.3327, 0.5997], ["Ga", 0.1673, 0.6674, 0.5573], ["Ga", 0.3332, 0.9997, 0.5568], ["Ga", 0.1672, 0.1665, 0.5565], ["Ga", 0.3332, 0.5005, 0.5562], ["Ga", 0.5004, 0.8335, 0.5572], ["Ga", 0.5002, 0.3315, 0.5563], ["Ga", 0.6682, 0.6676, 0.556], ["Ga", 0.8342, 1.0, 0.557], ["Ga", 0.6661, 0.1658, 0.5568], ["Ga", 0.8338, 0.4992, 0.5574], ["Ga", 0.0011, 0.8344, 0.557], ["Ga", 0.9997, 0.3335, 0.5569], ["N", 0.0, 0.5, 0.5428], ["N", 0.1667, 0.8333, 0.5428], ["N", 0.0, 0.0, 0.5428], ["N", 0.1667, 0.3333, 0.5428], ["N", 0.3333, 0.6667, 0.5428], ["N", 0.3333, 0.1667, 0.5428], ["N", 0.5, 0.5, 0.5428], ["N", 0.6667, 0.8333, 0.5428], ["N", 0.5, 0.0, 0.5428], ["N", 0.6667, 0.3333, 0.5428], ["N", 0.8333, 0.6667, 0.5428], ["N", 0.8333, 0.1667, 0.5428], ["Ga", 0.0, 0.5, 0.5], ["Ga", 0.1667, 0.8333, 0.5], ["Ga", 0.0, 0.0, 0.5], ["Ga", 0.1667, 0.3333, 0.5], ["Ga", 0.3333, 0.6667, 0.5], ["Ga", 0.3333, 0.1667, 0.5], ["Ga", 0.5, 0.5, 0.5], ["Ga", 0.6667, 0.8333, 0.5], ["Ga", 0.5, 0.0, 0.5], ["Ga", 0.6667, 0.3333, 0.5], ["Ga", 0.8333, 0.6667, 0.5], ["Ga", 0.8333, 0.1667, 0.5], ["N", 0.1667, 0.6667, 0.486], ["N", 0.3333, 1.0, 0.486], ["N", 0.1667, 0.1667, 0.486], ["N", 0.3333, 0.5, 0.486], ["N", 0.5, 0.8333, 0.486], ["N", 0.5, 0.3333, 0.486], ["N", 0.6667, 0.6667, 0.486], ["N", 0.8333, 1.0, 0.486], ["N", 0.6667, 0.1667, 0.486], ["N", 0.8333, 0.5, 0.486], ["N", 0.0, 0.8333, 0.486], ["N", 1.0, 0.3333, 0.486], ["Ga", 0.1667, 0.6667, 0.4432], ["Ga", 0.3333, 1.0, 0.4432], ["Ga", 0.1667, 0.1667, 0.4432], ["Ga", 0.3333, 0.5, 0.4432], ["Ga", 0.5, 0.8333, 0.4432], ["Ga", 0.5, 0.3333, 0.4432], ["Ga", 0.6667, 0.6667, 0.4432], ["Ga", 0.8333, 1.0, 0.4432], ["Ga", 0.6667, 0.1667, 0.4432], ["Ga", 0.8333, 0.5, 0.4432], ["Ga", 0.0, 0.8333, 0.4432], ["Ga", 1.0, 0.3333, 0.4432], ["N", 0.0, 0.5, 0.4292], ["N", 0.1667, 0.8333, 0.4292], ["N", 0.0, 0.0, 0.4292], ["N", 0.1667, 0.3333, 0.4292], ["N", 0.3333, 0.6667, 0.4292], ["N", 0.3333, 0.1667, 0.4292], ["N", 0.5, 0.5, 0.4292], ["N", 0.6667, 0.8333, 0.4292], ["N", 0.5, 0.0, 0.4292], ["N", 0.6667, 0.3333, 0.4292], ["N", 0.8333, 0.6667, 0.4292], ["N", 0.8333, 0.1667, 0.4292], ["Ga", 0.0, 0.5, 0.3864], ["Ga", 0.1667, 0.8333, 0.3864], ["Ga", 0.0, 0.0, 0.3864], ["Ga", 0.1667, 0.3333, 0.3864], ["Ga", 0.3333, 0.6667, 0.3864], ["Ga", 0.3333, 0.1667, 0.3864], ["Ga", 0.5, 0.5, 0.3864], ["Ga", 0.6667, 0.8333, 0.3864], ["Ga", 0.5, 0.0, 0.3864], ["Ga", 0.6667, 0.3333, 0.3864], ["Ga", 0.8333, 0.6667, 0.3864], ["Ga", 0.8333, 0.1667, 0.3864], ["N", 0.1667, 0.6667, 0.3724], ["N", 0.3333, 1.0, 0.3724], ["N", 0.1667, 0.1667, 0.3724], ["N", 0.3333, 0.5, 0.3724], ["N", 0.5, 0.8333, 0.3724], ["N", 0.5, 0.3333, 0.3724], ["N", 0.6667, 0.6667, 0.3724], ["N", 0.8333, 1.0, 0.3724], ["N", 0.6667, 0.1667, 0.3724], ["N", 0.8333, 0.5, 0.3724], ["N", 0.0, 0.8333, 0.3724], ["N", 1.0, 0.3333, 0.3724], ["H", 0.3333, 1.0, 0.3501], ["H", 0.1667, 0.1667, 0.3501], ["H", 0.3333, 0.5, 0.3501], ["H", 0.5, 0.8333, 0.3501], ["H", 0.6667, 0.6667, 0.3501], ["H", 0.6667, 0.1667, 0.3501], ["H", 0.8333, 0.5, 0.3501], ["H", 0.0, 0.8333, 0.3501], ["H", 1.0, 0.3333, 0.3501], ["Ga", 0.996, 0.5016, 0.0001], ["Ga", 0.1651, 0.84, 0.0017], ["Ga", 0.9982, 0.0017, 0.0008], ["Ga", 0.1679, 0.3312, 0.9982], ["Ga", 0.3302, 0.6679, 0.9997], ["Ga", 0.3322, 0.1697, 0.0013], ["Ga", 0.4956, 0.4977, 0.0007], ["Ga", 0.6577, 0.8317, 0.9997], ["Ga", 0.4974, 0.0022, 0.0009], ["Ga", 0.6636, 0.3356, 0.0016], ["Ga", 0.8284, 0.6706, 0.9987], ["Ga", 0.8315, 0.1651, 0.9993], ["N", 0.164, 0.6695, 0.0139], ["N", 0.3316, 0.0031, 0.0154], ["N", 0.1643, 0.1652, 0.015], ["N", 0.3305, 0.5014, 0.0134], ["N", 0.4959, 0.8336, 0.0148], ["N", 0.4983, 0.3349, 0.0154], ["N", 0.6628, 0.6679, 0.0138], ["N", 0.8276, 0.9975, 0.0136], ["N", 0.6687, 0.1704, 0.0142], ["N", 0.8299, 0.5046, 0.0138], ["N", 0.9945, 0.833, 0.014], ["N", 0.9994, 0.334, 0.0124], ["Ga", 0.1668, 0.6672, 0.0565], ["Ga", 0.3334, 0.0006, 0.0573], ["Ga", 0.1666, 0.1667, 0.0569], ["Ga", 0.3327, 0.5001, 0.0562], ["Ga", 0.4995, 0.8331, 0.0569], ["Ga", 0.4997, 0.3335, 0.0574], ["Ga", 0.6665, 0.667, 0.0564], ["Ga", 0.8321, 0.9994, 0.0564], ["Ga", 0.6673, 0.1671, 0.0567], ["Ga", 0.833, 0.5012, 0.0565], ["Ga", 0.9988, 0.833, 0.0567], ["Ga", 0.0003, 0.3332, 0.0558], ["N", 0.0, 0.5, 0.0708], ["N", 0.1667, 0.8333, 0.0708], ["N", 0.0, 0.0, 0.0708], ["N", 0.1667, 0.3333, 0.0708], ["N", 0.3333, 0.6667, 0.0708], ["N", 0.3333, 0.1667, 0.0708], ["N", 0.5, 0.5, 0.0708], ["N", 0.6667, 0.8333, 0.0708], ["N", 0.5, 0.0, 0.0708], ["N", 0.6667, 0.3333, 0.0708], ["N", 0.8333, 0.6667, 0.0708], ["N", 0.8333, 0.1667, 0.0708], ["Ga", 0.0, 0.5, 0.1136], ["Ga", 0.1667, 0.8333, 0.1136], ["Ga", 0.0, 0.0, 0.1136], ["Ga", 0.1667, 0.3333, 0.1136], ["Ga", 0.3333, 0.6667, 0.1136], ["Ga", 0.3333, 0.1667, 0.1136], ["Ga", 0.5, 0.5, 0.1136], ["Ga", 0.6667, 0.8333, 0.1136], ["Ga", 0.5, 0.0, 0.1136], ["Ga", 0.6667, 0.3333, 0.1136], ["Ga", 0.8333, 0.6667, 0.1136], ["Ga", 0.8333, 0.1667, 0.1136], ["N", 0.1667, 0.6667, 0.1276], ["N", 0.3333, 1.0, 0.1276], ["N", 0.1667, 0.1667, 0.1276], ["N", 0.3333, 0.5, 0.1276], ["N", 0.5, 0.8333, 0.1276], ["N", 0.5, 0.3333, 0.1276], ["N", 0.6667, 0.6667, 0.1276], ["N", 0.8333, 1.0, 0.1276], ["N", 0.6667, 0.1667, 0.1276], ["N", 0.8333, 0.5, 0.1276], ["N", 0.0, 0.8333, 0.1276], ["N", 1.0, 0.3333, 0.1276], ["Ga", 0.1667, 0.6667, 0.1704], ["Ga", 0.3333, 1.0, 0.1704], ["Ga", 0.1667, 0.1667, 0.1704], ["Ga", 0.3333, 0.5, 0.1704], ["Ga", 0.5, 0.8333, 0.1704], ["Ga", 0.5, 0.3333, 0.1704], ["Ga", 0.6667, 0.6667, 0.1704], ["Ga", 0.8333, 1.0, 0.1704], ["Ga", 0.6667, 0.1667, 0.1704], ["Ga", 0.8333, 0.5, 0.1704], ["Ga", 0.0, 0.8333, 0.1704], ["Ga", 1.0, 0.3333, 0.1704], ["N", 0.0, 0.5, 0.1844], ["N", 0.1667, 0.8333, 0.1844], ["N", 0.0, 0.0, 0.1844], ["N", 0.1667, 0.3333, 0.1844], ["N", 0.3333, 0.6667, 0.1844], ["N", 0.3333, 0.1667, 0.1844], ["N", 0.5, 0.5, 0.1844], ["N", 0.6667, 0.8333, 0.1844], ["N", 0.5, 0.0, 0.1844], ["N", 0.6667, 0.3333, 0.1844], ["N", 0.8333, 0.6667, 0.1844], ["N", 0.8333, 0.1667, 0.1844], ["Ga", 0.0, 0.5, 0.2272], ["Ga", 0.1667, 0.8333, 0.2272], ["Ga", 0.0, 0.0, 0.2272], ["Ga", 0.1667, 0.3333, 0.2272], ["Ga", 0.3333, 0.6667, 0.2272], ["Ga", 0.3333, 0.1667, 0.2272], ["Ga", 0.5, 0.5, 0.2272], ["Ga", 0.6667, 0.8333, 0.2272], ["Ga", 0.5, 0.0, 0.2272], ["Ga", 0.6667, 0.3333, 0.2272], ["Ga", 0.8333, 0.6667, 0.2272], ["Ga", 0.8333, 0.1667, 0.2272], ["N", 0.1667, 0.6667, 0.2412], ["N", 0.3333, 1.0, 0.2412], ["N", 0.1667, 0.1667, 0.2412], ["N", 0.3333, 0.5, 0.2412], ["N", 0.5, 0.8333, 0.2412], ["N", 0.5, 0.3333, 0.2412], ["N", 0.6667, 0.6667, 0.2412], ["N", 0.8333, 1.0, 0.2412], ["N", 0.6667, 0.1667, 0.2412], ["N", 0.8333, 0.5, 0.2412], ["N", 0.0, 0.8333, 0.2412], ["N", 1.0, 0.3333, 0.2412], ["H", 0.3333, 1.0, 0.2635], ["H", 0.1667, 0.1667, 0.2635], ["H", 0.3333, 0.5, 0.2635], ["H", 0.5, 0.8333, 0.2635], ["H", 0.6667, 0.6667, 0.2635], ["H", 0.6667, 0.1667, 0.2635], ["H", 0.8333, 0.5, 0.2635], ["H", 0.0, 0.8333, 0.2635], ["H", 1.0, 0.3333, 0.2635], ["O", 0.976, 0.9435, 0.7797], ["O", 0.0555, 0.198, 0.9127], ["O", 0.5442, 0.8953, 0.9061], ["Al", 0.0724, 0.5141, 0.7848], ["Sc", 0.1515, 0.6938, 0.9401], ["Al", 0.7492, 0.297, 0.795], ["Al", 0.0172, 0.2858, 0.83], ["O", 0.1662, 0.8691, 0.961], ["O", 0.4315, 0.2594, 0.7509], ["Sc", 0.3182, 0.3471, 0.7419], ["Sc", 0.6391, 0.6867, 0.8334], ["Al", 0.9646, 0.0934, 0.882], ["N", 0.538, 0.4902, 0.8531], ["Al", 0.1676, 0.5823, 0.731], ["O", 0.0189, 0.1571, 0.6985], ["O", 0.1668, 0.8472, 0.6554], ["O", 0.1706, 0.6444, 0.8125], ["Al", 0.304, 0.8652, 0.7284], ["Al", 0.6697, 0.8481, 0.8944], ["N", 0.1314, 0.7237, 0.7174], ["O", 0.2008, 0.4107, 0.8359], ["O", 0.3542, 0.9977, 0.8723], ["O", 0.3412, 0.651, 0.6551], ["N", 0.8865, 0.1931, 0.8601], ["N", 0.3741, 0.2155, 0.8458], ["Al", 0.3587, 0.3755, 0.8325], ["O", 0.8099, 0.6866, 0.9571], ["O", 0.989, 0.5321, 0.9609], ["O", 0.6616, 0.3361, 0.9604], ["O", 0.6983, 0.8249, 0.7133], ["O", 0.8462, 0.0977, 0.7493], ["O", 0.3123, 0.8584, 0.9207], ["Al", 0.9766, 0.096, 0.7712], ["O", 0.6468, 0.2917, 0.6533], ["Al", 0.5704, 0.3393, 0.8451], ["Al", 0.7067, 0.1985, 0.6779], ["O", 0.2051, 0.0514, 0.9168], ["O", 0.6715, 0.8679, 0.8553], ["Sc", 0.6479, 0.9555, 0.7374], ["Sc", 0.9952, 0.2827, 0.727], ["N", 0.9875, 0.475, 0.7483], ["O", 0.4143, 0.7992, 0.7161], ["Al", 0.4739, 0.8406, 0.944], ["Al", 0.2799, 0.6135, 0.8376], ["O", 0.6571, 0.0245, 0.6938], ["Al", 0.1891, 0.497, 0.6682], ["N", 0.8481, 0.9493, 0.908], ["O", 0.8168, 0.139, 0.9582], ["O", 0.6093, 0.7923, 0.9591], ["Al", 0.2172, 0.2351, 0.9299], ["Sc", 0.8333, 0.5117, 0.9325], ["Al", 0.3396, 0.0192, 0.9417], ["O", 0.8208, 0.6868, 0.7471], ["O", 0.3944, 0.4078, 0.7939], ["O", 0.1772, 0.4675, 0.7058], ["O", 0.0486, 0.5232, 0.6549], ["Sc", 0.5026, 0.8312, 0.6782], ["N", 0.4928, 0.002, 0.9605], ["O", 0.3833, 0.9396, 0.8159], ["O", 0.0505, 0.0602, 0.8549], ["Al", 0.1631, 0.1977, 0.6744], ["Sc", 0.8429, 0.0168, 0.6791], ["O", 0.2439, 0.5611, 0.7644], ["O", 0.8485, 0.2894, 0.7027], ["Al", 0.5056, 0.3327, 0.9392], ["O", 0.9879, 0.0015, 0.9606], ["O", 0.6633, 0.1136, 0.803], ["O", 0.0067, 0.7075, 0.7808], ["Al", 0.1874, 0.811, 0.7984], ["O", 0.8067, 0.147, 0.6523], ["Al", 0.4868, 0.1607, 0.7316], ["O", 0.8444, 0.6787, 0.6531], ["Sc", 0.7542, 0.036, 0.8292], ["Al", 0.8042, 0.2801, 0.8778], ["Al", 0.8621, 0.7557, 0.785], ["O", 0.5366, 0.4987, 0.648], ["O", 0.3237, 0.69, 0.9594], ["O", 0.6628, 0.6424, 0.7911], ["O", 0.3246, 0.1525, 0.6544], ["O", 0.2967, 0.8676, 0.7666], ["O", 0.5196, 0.4903, 0.9608], ["Al", 0.6708, 0.6626, 0.7273], ["Al", 0.3807, 0.8636, 0.8862], ["O", 0.3607, 0.1811, 0.9614], ["Sc", 0.4496, 0.6342, 0.779], ["O", 0.6712, 0.8081, 0.6543], ["O", 0.5906, 0.6688, 0.9067], ["O", 0.553, 0.8502, 0.7756], ["O", 0.5367, 0.0558, 0.7499], ["Al", 0.9182, 0.0837, 0.9382], ["O", 0.3495, 0.0223, 0.7076], ["O", 0.4867, 0.1645, 0.9175], ["O", 0.1535, 0.9293, 0.8198], ["O", 0.6114, 0.2681, 0.7057], ["O", 0.9551, 0.1265, 0.8088], ["O", 0.6536, 0.3716, 0.8107], ["O", 0.1803, 0.3443, 0.6523], ["O", 0.1207, 0.2452, 0.7561], ["Al", 0.6782, 0.6503, 0.664], ["O", 0.6685, 0.2791, 0.8618], ["O", 0.9942, 0.6931, 0.9161], ["O", 0.506, 0.5477, 0.7447], ["O", 0.3039, 0.7028, 0.8695], ["O", 0.8653, 0.549, 0.7082], ["O", 0.4561, 0.9698, 0.6541], ["O", 0.0208, 0.042, 0.6537], ["Al", 0.6393, 0.6538, 0.9443], ["Sc", 0.5121, 0.3532, 0.6794], ["Al", 0.3214, 0.0322, 0.8366], ["Al", 0.9667, 0.6468, 0.7419], ["Al", 0.5234, 0.4905, 0.8932], ["Sc", 0.5779, 0.4317, 0.7771], ["O", 0.4406, 0.6525, 0.822], ["Al", 0.3573, 0.1571, 0.8896], ["Sc", 0.0067, 0.6613, 0.6784], ["O", 0.9398, 0.3683, 0.8066], ["O", 0.8198, 0.3304, 0.9134], ["Sc", 0.6578, 0.1718, 0.9394], ["O", 0.8534, 0.8061, 0.8236], ["O", 0.7134, 0.3494, 0.7602], ["O", 0.633, 0.557, 0.6965], ["O", 0.3161, 0.291, 0.6984], ["Al", 0.8022, 0.3869, 0.7261], ["Al", 0.4858, 0.9663, 0.7848], ["N", 0.3781, 0.327, 0.9081], ["Al", 0.3197, 0.9968, 0.6689], ["Al", 0.0129, 0.9652, 0.8226], ["O", 0.6497, 0.4763, 0.9156], ["O", 0.1825, 0.306, 0.9603], ["Sc", 0.0065, 0.8746, 0.9296]]}, "definitions": "The barrier for holes is the channel's valence edge less the insulator's, and that for electrons is the insulator's conduction edge less the channel's. By our own rule, the glass's valence edge passes over one filled level for every 20 anions, which in oxides usually puts it 0.2 to 0.7 eV under the highest, and with nitrogen can put it further. Its conduction edge passes over up to as many empty levels that are spread over fewer than ten atoms.", "run_times": ["r²SCAN and HSE06 on the channel's crystal (4 atoms): 11 s on 16 vCPUs (Intel Xeon).", "melt, quench and vibrations of the glass with PET-MAD, 6 runs (119 atoms): 2,479 to 2,746 s each on 4 vCPUs (AMD EPYC).", "r²SCAN relaxation of the glass in the DFT code, 6 runs (119 atoms): 122 to 340 s each on 16 vCPUs (AMD EPYC, Intel Xeon).", "levels of the glass in the DFT code, once with HSE06 and twice with dielectric-dependent PBE0, 6 runs (119 atoms): 233 to 469 s each on 16 vCPUs (AMD EPYC, Intel Xeon).", "melt and quench of the insulator on the channel with PET-MAD, 10 runs (298 atoms): 1,016 to 2,719 s each on 16 vCPUs (AMD EPYC, Intel Xeon).", "r²SCAN relaxation of the stack in the DFT code, 10 runs (388 atoms): 263 to 767 s each on 16 vCPUs (AMD EPYC, Intel Xeon)."]}